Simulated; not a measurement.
{"formula": "Rb3TlTe4", "space_group": "Immm", "property": "orbital make-up of the electronic states", "method": {"name": "r²SCAN+rVV10, with Löwdin's projections of the states", "program": "our DFT code", "known_error": "In our tests on 61 crystals, our DFT code and VASP agreed within 0.05 eV on a centre and 1 point on a share nine times in ten, but another choice of orbitals often changes a share by 10 to 60% of itself, and typically moves a centre by 0.1 eV, or by 0.3 for an early metal's d and 0.7 for a metal's p."}, "notes": ["Our DFT code projects the states on free atoms' orbitals, made orthogonal by Löwdin's method, and our own script averages over energy, so counts and shares are approximate.", "A shell's centre is the mean energy of the middle 80% of its filled states, over all its element's atoms, and its marks are the means around their 10% and 90% points. Its count includes its share of the bonds, so a formally empty shell has one too.", "Energies are from the valence-band top, and states are counted down to −17 eV. A shell may have gaps between its marks, so its centre is a mean and needn't be a level. Weight in a distant band can pull a mark far out, and the centre too.", "The shares of the highest filled and the lowest empty state are means over any states that are degenerate with them. Those within 0.3 eV can differ, since a flatter band nearby can outweigh that state.", "The rest of the states lies in shells that aren't named, such as most elements' outer s, or in no orbital, as between the atoms. Most metals' empty p shells aren't projected on, so their neighbours' counts and shares take in part of that weight.", "These states are calculated without spin–orbit coupling, which would split Rb 4p, Te 5p and Tl 6p, and could mix or swap the make-up of the band edges.", "The remaining notes are on the crystal's structure and ground state.", "The ground state's two gaps alone don't show whether spin–orbit coupling has inverted the bands.", "With spin–orbit coupling a gap in r²SCAN+rVV10 is usually too narrow, unless the bands are inverted, so it needn't be nearer the real one than the gap without."], "caution": "The crystal's structure or ground state is in some doubt; see the notes after the results.", "structure": {"cell": {"a": 5.273, "b": 6.995, "c": 19.716}, "sites": [["Rb", "2a", 0, 0, 0], ["Rb", "4j", 0.5, 0, 0.2986], ["Tl", "2c", 0.5, 0.5, 0], ["Te", "8l", 0, 0.3004, 0.3758]], "relaxed_in": "r²SCAN+rVV10", "starting_structure": "a calculated one from the Alexandria database"}, "values": {"filled_shells": {"Rb 4p": {"electrons_per_atom": 6.0, "centre_eV": -11.24, "lower_mark_eV": -11.5, "upper_mark_eV": -11.0}, "Tl 6s": {"electrons_per_atom": 1.9, "centre_eV": -5.16, "lower_mark_eV": -6.9, "upper_mark_eV": -1.0}, "Tl 6p": {"electrons_per_atom": 1.3, "centre_eV": null, "lower_mark_eV": null, "upper_mark_eV": -0.6}, "Te 5s": {"electrons_per_atom": 1.8, "centre_eV": -10.37, "lower_mark_eV": -11.9, "upper_mark_eV": -8.2}, "Te 5p": {"electrons_per_atom": 4.6, "centre_eV": -1.68, "lower_mark_eV": -4.0, "upper_mark_eV": -0.3}}, "shares_within_0.3_eV_of_the_valence_band_top_percent": {"Te 5p": 90, "Tl 6s": 3, "Te 5s": 1, "Tl 6p": 1, "the rest": 4}, "shares_within_0.3_eV_of_the_conduction_band_bottom_percent": {"Te 5p": 68, "Te 5s": 12, "Tl 6p": 11, "the rest": 9}, "shares_of_the_highest_filled_state_percent": {"Te 5p": 99, "the rest": 1}, "shares_of_the_lowest_empty_state_percent": {"Te 5p": 63, "Te 5s": 13, "Tl 6p": 11, "the rest": 12}}, "ground_state": {"method": "r²SCAN+rVV10", "program": "our DFT code", "energy_above_hull_meV_per_atom": 93, "magnetic_order": "none"}, "notes_on_the_results": {"notes": ["Part of Tl 6p lies far down, among the s bands, which pull its lower mark down to −10.6 eV, and can pull its centre too, which comes out at −3.19 eV, so neither is given as a value.", "The highest energy at which Rb 4p holds most of the states is −10.75 eV, with no empty range between that and the next filled states.", "The remaining notes are on the crystal's structure and ground state.", "In r²SCAN+rVV10, a gap as narrow as this crystal's is often half the real one, or less."]}, "run_times": {"this_property": ["Our DFT code, r²SCAN+rVV10 single point with density of states (8 atoms, 6×6×6 k-mesh, 11×11×11 k-mesh for the density of states): 51 s on 16 vCPUs (Intel Xeon)."]}}